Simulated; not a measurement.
{"formula": "CeTa3O9", "space_group": "C2/m", "property": "electric field gradients and quadrupole couplings", "method": {"name": "r²SCAN+U (U = 1 eV on Ce)", "program": "dft", "known_error": "In our tests on 74 crystals, none a known magnet or with a U, 83 quadrupole couplings lay typically 10% from the measured ones, but small ones can be far off, and in four salts with nearly degenerate d orbitals Fe's Mössbauer splittings were mostly 1.6 to 3 times too large."}, "notes": ["The gradients are for atoms at rest. Vzz is the tensor's principal value of largest size. A coupling is the size of eQVzz/h, for the isotope's tabulated quadrupole moment Q (Stone, IAEA, INDC(NDS)-0833, 2021). A site's number counts its element's sites in the structure's order.", "Spin–orbit coupling is left out, which can move the gradients at and beside Ce and Ta. In our tests it moved some heavy elements' by next to nothing, and Bi's in Bi₂Se₃ by over half.", "The gradients are those of the magnetic state, whose order, uneven filling of the orbitals or slight distortion can give a site a gradient or an asymmetry that the structure's symmetry forbids. Where it makes a site's atoms differ, the largest is given. An NQR line leaves out the hyperfine field of that order, which would split it.", "The remaining notes are on the crystal's structure and ground state.", "A real form can lie above another if it is made at high pressure or temperature. DFT can also misrank two forms, as r²SCAN puts rutile above anatase, and hcp Co above bcc.", "In our tests on UO₂, CeO₂ and CeF₃, the gap in r²SCAN+U was about 1 to 3 eV too narrow (against the measured gaps in Chen and Kaltsoyannis, J. Phys. Chem. C 126, 11426, 2022; Lukens et al., Chemical Science, 2023; and Itoh et al., Journal of Luminescence, 2009).", "r²SCAN+U can choose the wrong magnetic order, or give one to a crystal that really has none."], "caution": "Some of these results are doubtful; see the notes after them.", "values": {"sites": {"Ce": {"Vzz_1e21_V_per_m2": null}, "Ta1": {"Vzz_1e21_V_per_m2": -24.9, "asymmetry": 0.91, "isotope": "181Ta", "quadrupole_coupling_size_MHz": 1906, "highest_NQR_line_MHz": 372}, "Ta2": {"Vzz_1e21_V_per_m2": -23.6, "asymmetry": 0.24, "isotope": "181Ta", "quadrupole_coupling_size_MHz": 1806, "highest_NQR_line_MHz": 385}, "O1": {"Vzz_1e21_V_per_m2": -2.74, "asymmetry": 0.24, "Vzz_axis": "at 85° to its shortest bond (to Ta)", "isotope": "17O", "quadrupole_coupling_size_MHz": 1.7, "highest_NQR_line_MHz": 0.503}, "O2": {"Vzz_1e21_V_per_m2": -2.8, "asymmetry": 0.13, "Vzz_axis": "at 88° to its shortest bond (to Ta)", "isotope": "17O", "quadrupole_coupling_size_MHz": 1.73, "highest_NQR_line_MHz": 0.518}, "O3": {"Vzz_1e21_V_per_m2": -2.41, "asymmetry": 0.67, "Vzz_axis": "at 87° to its shortest bond (to Ta)", "isotope": "17O", "quadrupole_coupling_size_MHz": 1.49, "highest_NQR_line_MHz": 0.417}, "O4": {"Vzz_1e21_V_per_m2": -2.51, "asymmetry": 0.42, "Vzz_axis": "at 62° to its shortest bond (to Ta)", "isotope": "17O", "quadrupole_coupling_size_MHz": 1.56, "highest_NQR_line_MHz": 0.452}, "O5": {"Vzz_1e21_V_per_m2": -3.05, "asymmetry": 0.75, "Vzz_axis": "at 68° to its shortest bond (to Ta)", "isotope": "17O", "quadrupole_coupling_size_MHz": 1.89, "highest_NQR_line_MHz": 0.521}, "O6": {"Vzz_1e21_V_per_m2": 3.03, "asymmetry": 0.56, "Vzz_axis": "towards a neighbouring Ta", "isotope": "17O", "quadrupole_coupling_size_MHz": 1.88, "highest_NQR_line_MHz": 0.533}}}, "structure": {"cell": {"a": 12.444, "b": 7.642, "c": 6.598, "beta": 93.45}, "sites": [["Ce", "4i", 0.2402, 0, 0.5472], ["Ta", "4e", 0.25, 0.25, 0], ["Ta", "8j", 0.0319, 0.2491, 0.2623], ["O", "4i", 0.0376, 0, 0.2285], ["O", "4i", 0.2318, 0, 0.9254], ["O", "4i", 0.4331, 0, 0.7064], ["O", "8j", 0.0912, 0.2324, 0.5653], ["O", "8j", 0.0918, 0.2819, 0.9515], ["O", "8j", 0.2054, 0.2154, 0.2765]], "relaxed_in": "r²SCAN+U (U = 1 eV on Ce)", "starting_structure": "a measured one from the Crystallography Open Database"}, "ground_state": {"method": "r²SCAN+U", "program": "dft", "energy_above_hull_meV_per_atom": 7, "magnetic_order": "antiferromagnetic", "kind_of_order_is_decided_in_this_method": false}, "notes_on_the_results": {"notes": ["In 10²¹ V/m², Vzz comes out as +19.3 (asymmetry 0.31) at Ce. That isn't given as a value, since the f shell may be partly filled, and this calculation can't be relied on for which of its orbitals are filled.", "By Löwdin's projections, O2's p orbital along the axis of Vzz holds 1.70 electrons, and the two across it 1.63 each on average; O5's p orbital along the axis of Vzz holds 1.71 electrons, and the two across it 1.63 each on average; O6's p orbital along the axis of Vzz holds 1.62 electrons, and the two across it 1.67 each on average. These counts move charge from anions to cations, so they compare only between sites with like neighbours, and to about 0.03 electron. In our tests an imbalance of under 0.2 electron followed the gradient poorly.", "Where the asymmetry is near 1, Vzz's sign and axis say little.", "The remaining notes are on the crystal's structure and ground state.", "The crystal lies 7 meV per atom above another structure of this formula, one built by analogy with a form of NdTa₃O₉, in space group P2_1/m.", "The magnetic order is undecided, since the lowest states are too close to rank with confidence.", "The gap depends on the order: in r²SCAN+U and on the same k-points, another state, with a net moment of 1.0 μB per formula unit, has a gap that is 0.09 eV narrower.", "The electrons with a U may settle in several states, and this is the lowest that a search found in this cell."]}, "run_times": {"this_property": ["r²SCAN+U single point with electric field gradients (26 atoms, 120 k-points, spin-polarised): 53 s on 16 vCPUs (AMD EPYC).", "r²SCAN+U single point (26 atoms, 120 k-points, spin-polarised): 62 s on 16 vCPUs (AMD EPYC).", "Together these used 31 vCPU-minutes."]}}